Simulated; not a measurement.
{"formula": "HgSe", "space_group": "F-43m", "property": "the optical frequencies, with the atoms that move in each", "method": {"name": "lattice dynamics at Γ, starting from the crystal as relaxed in LAK", "program": "VASP 6.6.1", "run_in": "LAK", "as_run": ["VASP calculated the vibrations at Γ from displacements in LAK, for the relaxed crystal."], "in_general": "The harmonic frequencies at the zone centre of the primitive cell are calculated in the ground state's own method and magnetic order, for a metal or an insulator. They leave out the longitudinal shift, anharmonicity and the rest of the zone, so they can't show that a crystal is stable. Against 15 or more crystals' measurements, r²SCAN's and HSE06's highest frequency was typically 2 or 3% off, more if soft. Our DFT code gives the force constants, or VASP the forces on displaced atoms, from which our own scripts take them. The scripts impose the crystal's symmetry and the acoustic sum rule, and find the modes."}, "notes": ["VASP calculated the vibrations at Γ from displacements in LAK, for the relaxed crystal."], "structure": {"cell": {"a": 6.307}, "sites": [["Hg", "4a", 0, 0, 0], ["Se", "4c", 0.25, 0.25, 0.25]], "relaxed_in": "LAK", "starting_structure": "a measured one from the Crystallography Open Database"}, "values": {"lowest_optical_vibration_at_Γ_in_cm⁻¹": 96, "highest_vibration_at_Γ_without_the_longitudinal_shift_in_cm⁻¹": 96}, "notes_on_the_results": {"notes": ["Optical vibrations at Γ in cm⁻¹: 96 (×3). Its kinetic energy is 72% Se and 28% Hg.", "Each element's frequency in cm⁻¹, if one of its atoms moved in every primitive cell, all in step, with the other atoms held, as a root mean square over sites and directions: Hg 51 and Se 81. The root mean square of all the frequencies at Γ, with the three acoustic ones as zero, is 68 cm⁻¹."]}, "run_times": {"this_calculation": ["VASP, LAK forces in one displaced cell for Γ phonons, 2 runs (2 atoms, 15×15×15 k-mesh): 1.7 to 2.0 min each on 16 vCPUs."]}}